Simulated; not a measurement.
{"formula": "Pb3Se2I2", "space_group": "C2/m", "property": "orbital make-up of the electronic states", "method": {"name": "r²SCAN+rVV10, with Löwdin's projections of the states", "program": "our DFT code", "known_error": "In our tests on 61 crystals, our DFT code and VASP agreed within 0.05 eV on a centre and 1 point on a share nine times in ten, but another choice of orbitals often changes a share by 10 to 60% of itself, and typically moves a centre by 0.1 eV, or by 0.3 for an early metal's d and 0.7 for a metal's p."}, "notes": ["Our DFT code projects the states on free atoms' orbitals, made orthogonal by Löwdin's method, and our own script averages over energy, so counts and shares are approximate.", "A shell's centre is the mean energy of the middle 80% of its filled states, over all its element's atoms, and its marks are the means around their 10% and 90% points. Its count includes its share of the bonds, so a formally empty shell has one too.", "Energies are from the valence-band top, and states are counted down to −17 eV. A shell may have gaps between its marks, so its centre is a mean and needn't be a level. Weight in a distant band can pull a mark far out, and the centre too.", "The shares of the highest filled and the lowest empty state are means over any states that are degenerate with them. Those within 0.3 eV can differ, since a flatter band nearby can outweigh that state.", "The rest of the states lies in shells that aren't named, such as most elements' outer s, or in no orbital, as between the atoms.", "These states are calculated without spin–orbit coupling, which would split I 5p, Pb 6p and Se 4p.", "The remaining notes are on the crystal's structure and ground state.", "Without spin–orbit coupling, the gap in r²SCAN+rVV10 of a compound of Pb, Bi or Po can be far wider than the real one, as it is in PbTe and Bi₂Te₃.", "With spin–orbit coupling a gap in r²SCAN+rVV10 is usually too narrow, so it needn't be nearer the real one than the gap without."], "structure": {"cell": {"a": 14.441, "b": 4.365, "c": 8.04, "beta": 98.47}, "sites": [["Pb", "2a", 0, 0, 0], ["Pb", "4i", 0.245, 0, 0.7765], ["Se", "4i", 0.3691, 0, 0.0952], ["I", "4i", 0.1147, 0, 0.376]], "relaxed_in": "r²SCAN+rVV10", "starting_structure": "a calculated one from the Alexandria database"}, "values": {"filled_shells": {"Pb 6s": {"electrons_per_atom": 2.0, "centre_eV": -7.3, "lower_mark_eV": -9.3, "upper_mark_eV": -1.6}, "Pb 6p": {"electrons_per_atom": 1.6, "centre_eV": null, "lower_mark_eV": null, "upper_mark_eV": -1.4}, "Se 4p": {"electrons_per_atom": 4.6, "centre_eV": -1.99, "lower_mark_eV": -5.1, "upper_mark_eV": -0.6}, "I 5p": {"electrons_per_atom": 5.3, "centre_eV": -2.19, "lower_mark_eV": -3.7, "upper_mark_eV": -1.0}}, "shares_within_0.3_eV_of_the_valence_band_top_percent": {"Se 4p": 58, "Pb 6s": 19, "I 5p": 15, "Pb 6p": 6, "the rest": 2}, "shares_within_0.3_eV_of_the_conduction_band_bottom_percent": {"Pb 6p": 74, "I 5p": 4, "Se 4p": 3, "Pb 6s": 1, "the rest": 18}, "shares_of_the_highest_filled_state_percent": {"Se 4p": 58, "Pb 6s": 21, "I 5p": 16, "Pb 6p": 3, "the rest": 2}, "shares_of_the_lowest_empty_state_percent": {"Pb 6p": 77, "I 5p": 2, "Pb 6s": 1, "Se 4p": 1, "the rest": 20}}, "ground_state": {"method": "r²SCAN+rVV10", "program": "our DFT code", "energy_above_hull_meV_per_atom": 26, "magnetic_order": "none"}, "notes_on_the_results": {"notes": ["Part of Pb 6p lies far down, among the s bands, which pull its lower mark down to −12.0 eV, and can pull its centre too, which comes out at −3.66 eV, so neither is given as a value."]}, "run_times": {"this_property": ["Our DFT code, r²SCAN+rVV10 single point with density of states (7 atoms, 144 k-points, 1,183-point k-mesh for the density of states): 65 s on 16 vCPUs (Intel Xeon)."]}}